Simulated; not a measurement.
{"formula": "HfNbP", "space_group": "Pnma", "property": "Bader charges", "method": {"name": "r²SCAN, with Bader's analysis of the density", "program": "our DFT code", "known_error": "In our tests on over 100 crystals, our DFT code's and VASP's mean charges of an element differed by 0.01 e in the median, and by about 0.3 e at most, in perchlorates, where our DFT code's match a calculation with all the electrons."}, "notes": ["A Bader charge is not an oxidation state: in a salt it's usually smaller, and in an alloy it also counts how the atoms share the space.", "Our own script averages the atoms' charges, and gives any maximum of the density on a bond between two like atoms of a non-metal or metalloid to those atoms.", "Electrons between the atoms, as in an electride, count as an atom's unless the density has a maximum there.", "The values leave out spin–orbit coupling."], "values": {"mean_charges_e": {"Hf": 1.35, "Nb": 0.44, "P": -1.79}, "mean_basin_volumes_Å3": {"Hf": 14.7, "Nb": 16.3, "P": 19.3}}, "structure": {"cell": {"a": 6.861, "b": 3.528, "c": 8.296}, "sites": [["Hf", "4c", 0.0332, 0.25, 0.1674], ["Nb", "4c", 0.1409, 0.25, 0.5599], ["P", "4c", 0.2624, 0.25, 0.8559]], "relaxed_in": "r²SCAN", "starting_structure": "a calculated one from the Materials Project"}, "ground_state": {"method": "r²SCAN", "program": "our DFT code", "energy_above_hull_meV_per_atom": 0, "magnetic_order": "none"}, "run_times": {"this_property": ["Our DFT code, r²SCAN single point with Bader charges (12 atoms, 420 k-points): 50 s on 4 vCPUs (AMD EPYC)."]}}